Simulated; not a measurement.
{"formula": "AgBiP2Se6", "space_group": "R-3", "property": "the gap in a hybrid made for molecules, with unscreened exchange at long range", "method": {"name": "a long-range corrected hybrid, starting from the crystal as relaxed in r²SCAN+rVV10", "program": "dft", "settings": {"hybrid": "LC-wPBE"}, "run_in": "LC-ωPBE", "as_run": ["The DFT code calculated the crystal as relaxed in r²SCAN+rVV10, with no atom moved, in LC-ωPBE, which has no exact exchange at short range and 100% at long range, on PBE."], "in_general": "CAM-B3LYP (Yanai et al., 2004) and LC-ωPBE (Vydrov and Scuseria, 2006) lack a crystal's screening. Spin–orbit coupling and zero-point motion are left out. Allowing for those, in our tests CAM-B3LYP's gaps were 1 to 3 eV too wide in semiconductors and main-group oxides, and LC-ωPBE's 4 to 5, reaching 5 and 7 with partly filled d shells. CAM-B3LYP was within about 1 eV in alkali halides and alkaline-earth fluorides. The DFT code gives the levels and the moments. Our own scripts find the band edges, taking levels between the k-mesh's points from a like hybrid of shorter range.", "caveats": ["Spin–orbit coupling, which is left out, may narrow this gap. In our tests on 266 insulators with bismuth, pooled over methods from PBE and r²SCAN to hybrids and G₀W₀, it took 0.45 eV off the gap in the median, and up to 1.7."]}, "notes": ["The DFT code calculated the crystal as relaxed in r²SCAN+rVV10, with no atom moved, in LC-ωPBE, which has no exact exchange at short range and 100% at long range, on PBE."], "structure": {"cell": {"a": 6.665, "c": 40.044}, "sites": [["Ag", "6c", 0, 0, 0.0932], ["Bi", "6c", 0, 0, 0.4125], ["P", "6c", 0, 0, 0.2223], ["P", "6c", 0, 0, 0.2789], ["Se", "18f", 0.0009, 0.3746, 0.6274], ["Se", "18f", 0.0113, 0.6475, 0.8716]], "relaxed_in": "r²SCAN+rVV10", "starting_structure": "a measured one from the Crystallography Open Database"}, "values": {"band_gap_by_LC-ωPBE_in_eV": 6.26}, "notes_on_the_results": {"notes": ["Band gap (LC-ωPBE): 6.26 eV, direct, at Γ. Spin–orbit coupling, which is left out, may narrow this gap. In our tests on 266 insulators with bismuth, pooled over methods from PBE and r²SCAN to hybrids and G₀W₀, it took 0.45 eV off the gap in the median, and up to 1.7. r²SCAN+rVV10's own gap is 1.64 eV, from a point near k = (0.03, 0.13, 0) to Γ, and its least direct gap is 1.67 eV. Here k is in the reciprocal axes of the conventional cell."]}, "run_times": {"this_calculation": ["LC-ωPBE single point (20 atoms, 25 k-points): 2.9 min on 16 vCPUs (Intel Xeon).", "The DFT code, double-range-separated hybrid single point with band energies (20 atoms, 25 k-points, bands at 6 k-points): 6.0 min on 16 vCPUs (Intel Xeon).", "Together these used 2.4 vCPU-hours."]}}